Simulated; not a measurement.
{"kind": "the pinning of a ferroelectric domain wall by a point defect", "material": "GaN", "phase": "wurtzite (P6₃mc), whose non-polar parent has flat hexagonal layers. That phase is assumed, and needn't be the stable one, nor switch in practice", "condition": "on its own relaxed lattice", "wall": "180° wall on (10-10), the zigzag inversion boundary IDB*", "defect": "a vacancy of Ga paired with O in place of N, with a charge of −2", "site": "at (0.333, 0.667, 0) and (−0.333, 0.333, 0) of the non-polar parent's cell", "method": "Plane-wave PAW DFT at 0 K, with no applied field and no zero-point energy, in our DFT code, whose builds are named with the runs below. The main method is r²SCAN+rVV10, on whose forces the structures were relaxed. The periodic cell has 216 sites and two walls, and is 25 Å long. Its vectors are held at the clean cell's, midway through a step. The defect repeats every 9.5 Å along the wall, one to 99 Å², and every energy is for that area. A uniform background balances its charge, with no correction. Its images make a charged sheet, whose field can attract a wall that is more polarisable than a domain. One wall was put at 4 places, 2.8 Å apart. At each, the defect began on its own site, wherever the switching had carried that, and its diffusion wasn't searched. Deep in a domain the defect lies 8.3 Å or more from either wall. Each time DFT relaxed it, the learned potential PET-MAD then relaxed 11 shaken copies, and DFT tried the lowest other forms that it found, and those from the wall's other places, if any. A wall's stated distance leaves out any slide or lean of under a fifth of a step. At its lowest place, the host's moves and any empty site count from a clean cell whose wall lies only about there, which can shift them by 0.1 Å or more. A climbing elastic band joins each place to the next. It began on the clean wall's path, and on another too where PET-MAD found a lower one from other orders of the moving rows. The wall was held flat, so that all the rows of atoms in one plane reverse together, and PET-MAD proposed the band's steps. A wall that moves row by row meets lower barriers. The values in r²SCAN, PBEsol, LDA and HSE06 are single points on the main method's structures, stretched to each one's own lattice, which tend to agree better than separate relaxations would. Our DFT code's energies are on a shifted 2×2×1 k-mesh, at a cutoff of 540 eV (510 in HSE06). Its search for lower electronic states was on for each of those points, which were closed shells, without spin.", "numerical_checks": "For 55 cases in AlN, GaN and ZnO, a cell of 1.5 or 2 times the area, with longer columns, changed 54 bindings by 0.012 eV on average (7% of their mean size, and 0.15 eV at most, though some under 0.04 eV rose by half or more), and one by 0.22 eV, or 46% (GaN's N vacancy with a charge of +3, which took another form in the wider cell). But the barrier through the defect, less the clean wall's, fell in 46 of the 47 that have one, on average by about 100% of its mean size, and in nine enough to change its sign. For three defects in PbTiO₃, at 2.25 times the area, those two changes were 27% and 87%. For six at HfO₂'s Pbca wall, at twice the area, they were 7% and 104%, and for a charged vacancy the second changed sign. At another of HfO₂'s (010) walls three bindings fell by 8 to 38%, most for a charged vacancy that had held the wall partway through a step. So barriers, and such bindings, hold only for the cell that is named. Other walls of fluorites, and the niobates, hadn't been compared so. In 16 cases VASP's bindings on the same structures differed by 4% on average. Three times as many shaken copies changed none of 15 defects in AlN, HfO₂ and PbTiO₃ by over 1 meV, but shakes can miss a lower form altogether. Only fluorites can have had such starts, and the method says if they did. ", "series": ["The 180° wall on (10-10), the zigzag inversion boundary IDB*, in GaN, on its own relaxed lattice, with a defect at (0.333, 0.667, 0) and (−0.333, 0.333, 0) of the non-polar parent's cell, in a supercell of 216 sites, changing the defect"], "lab_check": "No measured barrier or binding energy was found, nor any directly measured wall energy, so those are unchecked. The main method met five of six marks on walls' structure and gap, which were set beforehand. At GaN's (10-10) wall one domain's Ga layers lie 7.5 pm along c from the other's N layers, against a measured 8 ± 1 (7% less), and the wall expands by 4.7 pm, against 0 ± 4, which is the miss (1.7% of the planes' spacing; Labat et al., doi:10.1021/acsnano.5b03857). That plane is lower than (11-20), as is seen. The gap there is unchanged within 0.4%, where luminescence suggests a fall of 0.55% (arXiv:1607.04036). That met its mark only barely, so small changes of a gap shouldn't be trusted. In GaN with 31% Sc, the steps between facing columns are 2% larger for the metals, and 15% smaller for N, than those imaged in a film that its authors modelled at that share (arXiv:2312.08645).", "frame": "The wall lies in the xy plane, with the domain A above it and B below, and a step moves it upwards, so that B grows. From the non-polar parent, A's cations are shifted against its anions towards +x, and B's towards −x, and at a 90° wall both towards +z as well. A row is a line of atoms along x.", "meanings": "The binding energy is how far the lowest of the wall's places lies below the defect deep in the domain that it prefers. It's about zero or negative for a defect that repels the wall. The highest climb is the largest rise from any place to a later one as the wall passes, where steps beyond those calculated are taken to have the clean barrier.", "binding_energy_eV": {"r²SCAN+rVV10": 0.682, "r²SCAN": 0.665, "PBEsol": 0.652, "LDA": 0.688, "HSE06": 0.67}, "energy_deep_in_B_less_that_deep_in_A_eV": {"r²SCAN+rVV10": 0.0, "r²SCAN": 0.0, "PBEsol": 0.0, "LDA": 0.0, "HSE06": 0.0}, "clean_wall's_barrier_eV": {"r²SCAN+rVV10": 3.439, "r²SCAN": 3.418, "PBEsol": 3.305, "LDA": 3.459, "HSE06": 3.425}, "highest_climb_to_pass_the_defect_upwards_and_downwards_eV": {"r²SCAN+rVV10": [4.148, 4.23], "r²SCAN": [4.112, 4.198], "PBEsol": [3.985, 4.039], "LDA": [4.175, 4.239], "HSE06": [4.129, 4.224]}, "agreement": "The methods agree on the sign of the defect's binding energy to the wall, and span 5% of the largest value. The methods agree on the sign of the highest climb to pass the defect, in the harder direction, less the clean wall's barrier, and span 8% of the largest value.", "as_the_wall_passes": {"states": ["defect deep in A", "wall 2.8 Å below the pair's middle", "top of band 1", "wall 0.0 Å above the pair's middle", "top of band 2", "wall 2.8 Å above the pair's middle", "top of band 3", "wall 5.5 Å above the pair's middle", "defect deep in B"], "energies_eV": {"r²SCAN+rVV10": [0.0, -0.025, 3.547, -0.682, 2.383, 0.303, 3.466, 0.044, 0.0], "r²SCAN": [0.0, -0.027, 3.534, -0.665, 2.395, 0.313, 3.447, 0.043, 0.0], "PBEsol": [0.0, -0.024, 3.387, -0.652, 2.302, 0.289, 3.332, 0.04, 0.0], "LDA": [0.0, -0.025, 3.551, -0.688, 2.377, 0.304, 3.487, 0.042, 0.0], "HSE06": [0.0, -0.028, 3.554, -0.67, 2.4, 0.323, 3.459, 0.043, 0.0]}}, "in_r²SCAN+rVV10": {"clean_wall_energy_mJ_per_m2": 343, "single_domain": {"lattice_Å": {"a": 3.177, "c": 5.174}, "change_of_polarisation_as_the_wall_passes_by_Berry_phases_µC_per_cm2": 268.4}, "deep_in_A": {"a vacancy of Ga": {"distances_of_the_nearest_counter_ions_from_the_empty_site_Å": [2.07, 2.07, 2.07, 2.25, 3.26]}, "O in place of N": {"distances_to_the_nearest_counter_ions_Å": [1.88, 1.88, 1.91, 3.33, 3.45], "Bader_charge": -1.33}, "from_the_first_part_to_the_second_Å": [-0.76, 0.0, -2.12], "furthest_move_of_a_host_atom": "N, by 0.13 Å"}, "deep_in_B": {"a vacancy of Ga": {"distances_of_the_nearest_counter_ions_from_the_empty_site_Å": [2.07, 2.07, 2.07, 2.25, 3.26]}, "O in place of N": {"distances_to_the_nearest_counter_ions_Å": [1.88, 1.88, 1.91, 3.33, 3.45], "Bader_charge": -1.33}, "from_the_first_part_to_the_second_Å": [0.75, 0.0, -2.11], "furthest_move_of_a_host_atom": "N, by 0.13 Å"}, "at_the_lowest_of_the_wall's_places": {"a vacancy of Ga": {"distances_of_the_nearest_counter_ions_from_the_empty_site_Å": [1.99, 1.99, 2.2, 2.42, 3.29]}, "O in place of N": {"distances_to_the_nearest_counter_ions_Å": [1.87, 1.87, 1.92, 3.28, 3.45], "Bader_charge": -1.34}, "from_the_first_part_to_the_second_Å": [-0.01, 0.0, -2.2], "furthest_move_of_a_host_atom": "N, by 0.45 Å"}}, "from_the_last_filled_level_to_the_first_empty_one_on_the_k-mesh_deep_in_A_deep_in_B_and_at_the_lowest_place_eV": {"about": "The charged sheet bends the bands across this cell, which can narrow these by 1 eV or more, and in a squat cell its images can widen them. So they're neither the crystal's gap nor a lone defect's level.", "r²SCAN+rVV10": [1.59, 1.59, 1.7], "HSE06": [2.4, 2.4, 2.52], "with_the_walls_and_no_defect": {"r²SCAN+rVV10": 3.28, "HSE06": 4.11}}, "structure_in_r²SCAN+rVV10": {"about": "The atoms within 3.9 Å of the first-named part of the defect at the lowest of the wall's places, in Å from it.", "atoms": ["N -0.647 1.647 0.918", "N -0.647 -1.647 0.918", "O -0.012 0.000 -2.200", "N 2.417 0.000 -0.117", "Ga 1.877 0.000 -1.858", "Ga -2.505 -1.555 0.853", "Ga -2.505 1.556 0.853", "Ga 0.008 -1.567 2.650", "Ga 0.008 1.568 2.650", "Ga -0.008 -3.124 0.030", "Ga -0.008 3.124 0.031", "Ga 2.582 -1.577 0.853", "Ga 2.582 1.578 0.853", "N -3.286 0.000 0.019", "Ga -0.699 -1.619 -2.843", "Ga -0.699 1.619 -2.843", "N -0.611 0.000 3.648", "N 1.970 -1.586 2.716", "N 1.970 1.587 2.716", "N -0.065 -3.169 -1.955", "N -0.065 3.170 -1.955", "N 1.985 -3.184 -0.017", "N 1.985 3.185 -0.017", "Ga -3.274 0.000 -1.887"]}, "run_times": ["r²SCAN+rVV10 relaxation of the unit cell in our DFT code, with starts or steps proposed by the learned potential PET-MAD, and its Berry phases (4 atoms): 25 s on 8 vCPUs (AMD EPYC).", "r²SCAN+rVV10 relaxations and elastic bands of a clean wall in our DFT code, with starts or steps proposed by the learned potential PET-MAD (36 atoms): 317 s on 8 vCPUs (AMD EPYC).", "r²SCAN+rVV10 single points in our DFT code, with a search for lower electronic states (36 atoms): 57 s on 8 vCPUs (AMD EPYC).", "r²SCAN+rVV10 relaxations and elastic bands of the clean wall in the defect's cell, in our DFT code, with starts or steps proposed by the learned potential PET-MAD (216 atoms): 1,372 s on 32 vCPUs (AMD EPYC).", "r²SCAN+rVV10 relaxations of the defect with the wall at one place, in our DFT code, with starts or steps proposed by the learned potential PET-MAD, 6 runs (215 atoms): 152 to 254 s each on 16 vCPUs (AMD EPYC, Intel Xeon).", "r²SCAN+rVV10 relaxations in our DFT code, where the defect's forms at the wall's places differed, from each other's (215 atoms): 347 s on 16 vCPUs (AMD EPYC).", "r²SCAN+rVV10 elastic bands of one step of the wall, in our DFT code, with starts or steps proposed by the learned potential PET-MAD, 3 runs (215 atoms): 1,675 to 2,285 s each on 16 vCPUs (AMD EPYC).", "r²SCAN+rVV10 single points in our DFT code, with a search for lower electronic states, 2 runs (215 to 216 atoms): 288 to 578 s each on 16 vCPUs (AMD EPYC).", "r²SCAN relaxation of the unit cell in our DFT code, with starts or steps proposed by the learned potential PET-MAD, and its Berry phases (4 atoms): 25 s on 8 vCPUs (AMD EPYC).", "r²SCAN single points in our DFT code, with a search for lower electronic states, 2 runs (215 to 216 atoms): 179 to 654 s each on 16 vCPUs (AMD EPYC).", "PBEsol relaxation of the unit cell in our DFT code, with starts or steps proposed by the learned potential PET-MAD, and its Berry phases (4 atoms): 22 s on 8 vCPUs (AMD EPYC).", "PBEsol single points in our DFT code, with a search for lower electronic states, 2 runs (215 to 216 atoms): 154 to 630 s each on 16 vCPUs (AMD EPYC).", "LDA relaxation of the unit cell in our DFT code, with starts or steps proposed by the learned potential PET-MAD, and its Berry phases (4 atoms): 28 s on 8 vCPUs (AMD EPYC).", "LDA single points in our DFT code, with a search for lower electronic states, 2 runs (215 to 216 atoms): 149 to 739 s each on 16 vCPUs (AMD EPYC, Intel Xeon).", "HSE06 relaxation of the unit cell in our DFT code, with starts or steps proposed by the learned potential PET-MAD (4 atoms): 28 s on 8 vCPUs (AMD EPYC).", "HSE06 single points in our DFT code, with a search for lower electronic states (216 atoms): 109 s on one H200.", "HSE06 single points in our DFT code, with a search for lower electronic states (215 atoms): 7,511 s on 32 vCPUs (AMD EPYC)."]}